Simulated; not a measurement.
{"material": "6 layers of BN, stacked as Ab Bc Ca Ab Bc Ab", "series": ["6 layers of BN: the stacking changes"], "method": "Plane-wave PAW DFT in VASP, with static nuclei and a dipole correction, for a free-standing stack. It's relaxed in r²SCAN+rVV10 at 550 eV and 15×15 k-points, and again in each of rev-vdW-DF2, optB86b-vdW and LDA, on that method's own lattice. The lattice is the lone layer's. HSE06-D3(BJ) gives single points on the r²SCAN+rVV10 structures, at 450 eV and 9×9 k-points. Levels are generalised Kohn–Sham ones, on the mesh and the lines of symmetry, or for HSE06 on its mesh and at the main method's edges and valleys. Spin–orbit coupling is left out unless it's named, and starts with spin were tried in r²SCAN+rVV10. Each layer's type of structure is assumed, and it may never have been made in that form. The stacking is chosen, and keeps its threefold symmetry. It needn't be the lowest. The FFT grids are set by hand, so that compared runs share them, and VASP warns wherever one is under its accurate size.", "definitions": "A stacking's letters are its planes' sites from the bottom, with capitals for the anions and a space between layers. Two layers are parallel if the sites run the same way from the first plane of each to its second. The binding energy is against the layers alone on the same lattice, per area of one interface, and a spacing is between the facing planes of atoms. The potential's step is the electrostatic potential in the vacuum above less that below, and so is positive where the dipole points up. An electron's vacuum level is that much higher below than above. The polarisation is the dipole per area, which is ε₀ times the step. The moved electrons are those that cross the middle of a gap as the layers are put together.", "known_errors": ["Against measurements, r²SCAN+rVV10's mean absolute error, as a share of their mean, is 16% for the steps of BN's and four dichalcogenides' parallel stacks of 2 to 6 layers (chiefly Wang et al., arXiv:2108.07659, and Cao et al., arXiv:2407.20303; 14 values, mostly too low; 18% in changes between like cases, with 13 of 16 the right way; mark met); 0.3% for hexagonal layers' lattice constants, against their bulk crystals' (11 values, mostly too high; 2.2% in changes between like cases, with 53 of 53 the right way; mark met); 1.6% for the distances between layers' middles, against their bulk crystals' (13 values, mostly too high; 3.4% in changes between like cases, with 67 of 67 the right way; mark met). The marks are our own, and were set beforehand.", "r²SCAN+rVV10's steps are 10% off measured ones in bilayers and 20% in thicker stacks, for BN and dichalcogenides. It puts MoS₂'s above those of WS₂, MoSe₂ and WSe₂, where the one study of all four puts it lowest.", "The LDA has no long-range dispersion. Its binding energies in an early sample of bilayers differ from r²SCAN+rVV10's by 34% (144 cases, mostly below, and 50% at worst).", "Band edges and gaps weren't checked against measurements. These methods' gaps, HSE06's included, are usually under a free layer's quasiparticle gap."], "layers": [{"layer": "BN", "structure": "a flat honeycomb", "r²SCAN+rVV10": {"own_lattice_constant_A": 2.498, "strain_percent": 0.0, "size_of_its_own_step_V": 0.0}}], "each_layer_against_the_one_below": ["parallel", "parallel", "parallel", "parallel", "parallel"], "lattice_constant_A": {"r²SCAN+rVV10": 2.498, "rev-vdW-DF2": 2.509, "optB86b-vdW": 2.51, "LDA": 2.489}, "binding_energy_meV_per_A2": {"r²SCAN+rVV10": 21.7, "LDA": 10.27}, "spacings_from_the_bottom_A": {"r²SCAN+rVV10": [3.277, 3.263, 3.261, 3.263, 3.277], "rev-vdW-DF2": [3.272, 3.261, 3.26, 3.261, 3.272], "optB86b-vdW": [3.259, 3.25, 3.249, 3.249, 3.258], "LDA": [3.228, 3.233, 3.233, 3.232, 3.227]}, "potential's_step_mV": {"r²SCAN+rVV10": 373.9, "rev-vdW-DF2": 424.9, "optB86b-vdW": 438.2, "LDA": 442.9, "HSE06-D3(BJ)": 354.6}, "methods_agree_on_its_sign": "yes", "polarisation_pC_per_m": {"r²SCAN+rVV10": 3.311, "rev-vdW-DF2": 3.762, "optB86b-vdW": 3.88, "LDA": 3.922, "HSE06-D3(BJ)": 3.14}, "rise_of_the_mean_potential_at_the_atoms_from_each_layer_to_the_next_mV": {"r²SCAN+rVV10": [143.2, 126.7, 125.1, 118.1, -139.1], "rev-vdW-DF2": [163.0, 143.3, 141.9, 134.0, -157.1], "rev-vdW-DF2 with spin–orbit coupling": [162.9, 143.2, 142.0, 134.0, -157.1], "optB86b-vdW": [163.2, 147.4, 146.3, 138.6, -156.9], "LDA": [163.4, 147.8, 147.8, 141.6, -157.4], "HSE06": [134.5, 119.5, 118.4, 113.0, -130.7]}, "electrons_moved_up_across_each_gap_1e12_per_cm2": {"r²SCAN+rVV10": [-3.27, -3.22, -3.23, -3.22, 3.29]}, "gap_eV": {"r²SCAN+rVV10": 4.494, "rev-vdW-DF2": 3.834, "rev-vdW-DF2 with spin–orbit coupling": 3.834, "optB86b-vdW": 3.837, "LDA": 3.703, "HSE06": 5.254}, "valence_and_conduction_edges_against_the_vacuum_above_eV": {"r²SCAN+rVV10": [-5.72, -1.226], "rev-vdW-DF2": [-5.613, -1.779], "rev-vdW-DF2 with spin–orbit coupling": [-5.613, -1.779], "optB86b-vdW": [-5.57, -1.733], "LDA": [-5.694, -1.991], "HSE06": [-6.27, -1.016]}, "their_places": {"r²SCAN+rVV10": ["K, with 100%, 0%, 0%, 0%, 0% and 0% on the layers from the bottom", "M, with 1%, 5%, 17%, 31%, 41% and 6% on the layers from the bottom"], "rev-vdW-DF2 with spin–orbit coupling": ["K, with 100%, 0%, 0%, 0%, 0% and 0% on the layers from the bottom", "M, with 0%, 4%, 14%, 29%, 46% and 6% on the layers from the bottom"], "HSE06": ["K, with 100%, 0%, 0%, 0%, 0% and 0% on the layers from the bottom", "M, with 1%, 6%, 18%, 30%, 40% and 6% on the layers from the bottom"]}, "r²SCAN+rVV10_structure": {"cell_A": [[2.1632, -1.2489, 0.0], [2.1632, 1.2489, 0.0], [0.0, 0.0, 30.0]], "fractional_positions": {"N": "0.0000 0.0000 0.2276; 0.3333 0.3333 0.3369; 0.6667 0.6667 0.4456; 0.0000 0.0000 0.5543; 0.3333 0.3333 0.6631; 0.0000 0.0000 0.7724", "B": "0.3333 0.3333 0.2277; 0.6667 0.6667 0.3369; 0.0000 0.0000 0.4457; 0.3333 0.3333 0.5544; 0.6667 0.6667 0.6631; 0.3333 0.3333 0.7723"}}, "run_times": ["r²SCAN+rVV10 relaxation in VASP, 3 runs (2 atoms): 38 to 73 s each on 8 vCPUs (AMD EPYC).", "r²SCAN+rVV10 relaxation in VASP (12 atoms): 771 s on 16 vCPUs (AMD EPYC).", "r²SCAN+rVV10 single point and bands in VASP (12 atoms): 163 s on 32 vCPUs (AMD EPYC).", "rev-vdW-DF2 relaxation in VASP, 2 runs (2 atoms): 42 to 56 s each on 8 vCPUs (AMD EPYC).", "rev-vdW-DF2 relaxation in VASP (12 atoms): 329 s on 16 vCPUs (AMD EPYC).", "rev-vdW-DF2 single point and bands in VASP (12 atoms): 103 s on 16 vCPUs (Intel Xeon).", "rev-vdW-DF2 single point and bands with spin–orbit coupling in VASP (12 atoms): 689 s on 32 vCPUs (AMD EPYC).", "optB86b-vdW relaxation in VASP, 2 runs (2 atoms): 42 to 58 s each on 8 vCPUs (AMD EPYC).", "optB86b-vdW relaxation in VASP (12 atoms): 513 s on 16 vCPUs (AMD EPYC).", "optB86b-vdW single point and bands in VASP (12 atoms): 156 s on 16 vCPUs (AMD EPYC).", "LDA relaxation in VASP, 2 runs (2 atoms): 17 to 36 s each on 8 vCPUs (AMD EPYC).", "LDA relaxation in VASP (12 atoms): 269 s on 16 vCPUs (Intel Xeon).", "LDA single point and bands in VASP (12 atoms): 78 s on 16 vCPUs (AMD EPYC).", "r²SCAN+rVV10 single points with spin in VASP (12 atoms): 579 s on 16 vCPUs (Intel Xeon).", "r²SCAN+rVV10 single points of the layers, together and alone, in VASP (12 atoms): 334 s on 16 vCPUs (AMD EPYC).", "HSE06-D3(BJ) single point in VASP (12 atoms): 264 s on 32 vCPUs (AMD EPYC)."]}